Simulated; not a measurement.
{"molecule": "SnOF", "what": "The cross section and rate for the ionisation of fluorooxotin by electrons, with its polarisability, in the gas", "formula": "FOSn", "about": "Each species is calculated as one molecule in vacuum, in its lowest form found. Molecules are chosen to fill series, and some have never been made.", "series": ["The ions of MOF, in the gas", "The ions of Sn(O)X, in the gas", "The ions of SnOFₙ, in the gas"], "method": {"structure": "The lowest form found of the neutral, a doublet, from starts that the learned potential OrbMol-v2 proposed. It was relaxed in ωB97X-D3(BJ), in PySCF.", "cross_section": "The binary-encounter-Bethe (BEB) model of Kim and Rudd (Phys. Rev. A 50, 3954), a formula with no fitted constant, on the binding and kinetic energies of Hartree–Fock orbitals from PySCF 2.15.1. Those are in def2-TZVP. The level with the largest share (90%) of the orbital that ωB97X-D3(BJ)'s ion lacks is moved to ωB97M-V's vertical ionisation energy, as is any that lies above that, and the others keep Hartree–Fock's energies, which are often too deep. The rates depend strongly on those levels, so they're rougher than the peak. It's the total over all the ions that a collision gives, but leaves out excitation followed by autoionisation. Orbitals of like energies are listed together. Atoms beyond Ne have that basis uncontracted, and SBKJC core potentials, after Huo and Kim (Chem. Phys. Lett. 319, 576). Ionisation from those cores is left out.", "on_G₀W₀'s_levels": "The same sum, on ωB97X-D3(BJ)'s orbitals in that basis, with their binding energies from PySCF's G₀W₀ (density-fitted, by analytic continuation), and with no level moved. Each estimates a band of the photoelectron spectrum, without spin–orbit coupling, though beyond about 20 eV a real band often breaks up into satellites. Levels that DFT puts deeper than 40 eV only keep DFT's energies, and are marked so. A level's make-up is Löwdin's, in the free atoms' orbitals. Each spin has levels of its own, which only roughly stand for the ion's multiplets.", "dipole_and_polarisability": "ωB97M-V without its VV10 term, in PySCF, with all electrons in x2c-TZVPPall and diffuse functions. The polarisability is the electronic part alone, from the dipole in small static fields."}, "checks_against_measurements": ["On 13 measured peak cross sections of main-group molecules (etchants, CO2 and halides of Si, Ga, Ge and Sn), BEB on Hartree–Fock's levels is off by a mean of 1.54 Å² (20.6%), and it misses the limits that were set beforehand (20% in values, 50% in their differences, and 85% of those with the right sign). Its mean signed error is -9.8%, and its largest is 3.71 Å². Its differences between related molecules are 38% off, and 10 of the 11 that are clearly not zero have the right sign. On those 13, BEB on G₀W₀'s levels is off by 22.7%, and misses the limits too. On 7 more (alcohols, oxides of nitrogen and C2H2), which are too few to judge, the two are off by 12.5% and 20.6%, or 16.1% and 19.5% with a rough value for SiMe4.", "The rates, and the cross sections away from the peak, aren't checked.", "On 240 measured photoelectron bands up to 20 eV, of 50 small closed-shell molecules with no metal (matched in order), G₀W₀ is off by a mean of 0.24 eV (1.6%) and at most 1.0 eV, which passes the limit of 3% that was set beforehand. On 58 measured first bands of closed shells, many with heavy atoms, G₀W₀ is off by a mean of 0.15 eV (1.3%) and at most 0.5 eV, which passes the limit of 3% that was set beforehand. Radicals' aren't checked.", "On 16 measured polarisabilities (of hydrides, halides, three metallocenes and OsO4), ωB97M-V is off by a mean of 0.31 Å³ (3.6%), which passes the limit of 6% that was set beforehand, as do its trends. It had no case like this one, so this counts as unchecked."], "vertical_ionisation_energy_eV": {"ωB97M-V": 10.59, "PBE0-D3(BJ)": 10.49, "r²SCAN-D4": 10.44, "B2GP-PLYP-D3(BJ)": 10.67, "CCSD(T)": 10.67}, "Hartree–Fock_orbitals_[binding_eV,kinetic_eV,electrons]": [[10.7, 28.0, 1, "moved to the ionisation energy"], [11.0, 26.4, 1], [12.9, 55.8, 1], [14.5, 59.0, 2], [15.4, 68.6, 1], [16.3, 78.6, 4], [17.2, 64.3, 1], [18.4, 57.9, 2], [31.2, 74.5, 1], [35.8, 80.9, 1], [41.0, 104.1, 2], [560.0, 794.7, 2], [713.9, 1013.5, 2]], "BEB_cross_section_Å²": {"12 eV": 0.145, "15 eV": 0.577, "20 eV": 1.66, "30 eV": 3.42, "50 eV": 4.98, "70 eV": 5.46, "100 eV": 5.51, "200 eV": 4.64, "500 eV": 2.87, "1000 eV": 1.78}, "its_peak": {"eV": 86, "Å²": 5.54}, "BEB_rate_coefficient_for_Maxwellian_electrons_m³_per_s": {"kT = 2 eV": {"value": 9e-17, "with_the_methods'_highest_and_lowest_ionisation_energies": [8.8e-17, 9.4e-17]}, "kT = 3 eV": {"value": 8.3e-16, "with_the_methods'_highest_and_lowest_ionisation_energies": [8.1e-16, 8.5e-16]}, "kT = 5 eV": {"value": 6e-15, "with_the_methods'_highest_and_lowest_ionisation_energies": [5.9e-15, 6.1e-15]}, "kT = 10 eV": {"value": 3.4e-14, "with_the_methods'_highest_and_lowest_ionisation_energies": [3.4e-14, 3.4e-14]}}, "on_G₀W₀'s_levels": {"G₀W₀_levels_[binding_eV,kinetic_eV,electrons,make-up]": [[10.7, 38.3, 1, "37% O 2p, 33% Sn 5s"], [11.0, 37.1, 1, "41% Sn 5s, 27% O 2p"], [11.5, 57.6, 1, "90% O 2p"], [12.4, 61.7, 1, "91% O 2p"], [13.4, 63.5, 1, "48% F 2p, 32% O 2p"], [13.4, 75.1, 1, "48% O 2p, 48% F 2p"], [14.2, 76.6, 4, "86% F 2p"], [14.6, 62.9, 1, "76% O 2p"], [16.6, 48.4, 2, "42% F 2p, 36% Sn 5s"], [27.7, 76.5, 1, "87% O 2s"], [29.9, 80.6, 1, "89% O 2s"], [35.1, 104.6, 2, "91% F 2s"], [523.8, 794.0, 2, "100% O 1s", "DFT's"], [672.4, 1012.9, 2, "100% F 1s", "DFT's"]], "BEB_cross_section_Å²": {"12 eV": 0.13, "15 eV": 0.72, "20 eV": 2.11, "30 eV": 4.04, "50 eV": 5.77, "70 eV": 6.29, "100 eV": 6.32, "200 eV": 5.29, "500 eV": 3.26, "1000 eV": 2.01}, "its_peak": {"eV": 85, "Å²": 6.37}, "BEB_rate_coefficient_for_Maxwellian_electrons_m³_per_s": {"kT = 2 eV": 1e-16, "kT = 3 eV": 1e-15, "kT = 5 eV": 7.3e-15, "kT = 10 eV": 4e-14}, "agreement": "Its first level, at 10.71 eV, is 1% above ωB97M-V's vertical ionisation energy. Its peak is 15% above that on Hartree–Fock's levels, and its rate at kT = 3 eV is 21% above theirs."}, "in_ωB97M-V": {"dipole_moment_D": 3.47, "mean_polarisability_Å³": 6.37}, "atoms_in_ωB97X-D3(BJ)_Å": "Sn 0.000 0.000 0.000; O -1.807 -0.803 0.274; F 0.612 -1.417 -1.169", "run_times": ["ωB97X-D3(BJ) relaxations of a neutral species, with its vibrations, and its single points in four functionals and with spin–orbit coupling, and its ions at that structure, its Hartree–Fock orbitals and its dipole in small fields, in PySCF (3 atoms): 186 s on 4 vCPUs (AMD EPYC).", "ωB97X-D3(BJ) single points of a neutral and its cation, with the neutral's Hartree–Fock orbitals and G0W0 levels, in PySCF (3 atoms): 20 s on 4 vCPUs (Intel Xeon)."]}